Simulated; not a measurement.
{"material": "amorphous Ga₂O₃", "defect": "Ti in place of Ga", "method": "These results are calculated by density functional theory, in the hybrid HSE06 unless a key names another functional. The film is modelled by 6 periodic cells, with no surface, which were chosen from 8 for a low energy and a wide gap. First the learned potential PET-MAD-S 1.6 quenched them from the melt at about 50 K/ps, with springs to keep hot anions from pairing. r²SCAN then aged each by keeping whichever of over 100 local disturbances lowered it, and r²SCAN+rVV10 relaxed it to zero stress. Plain r²SCAN then relaxed its atoms once more. Each site is a random Ga atom of a cell. The film only relaxes about the defect, and isn't melted or annealed with it, so an impurity that was there during growth may be bonded otherwise. Our plane-wave PAW DFT code relaxed each charge at fixed volume and spin, first in r²SCAN (500 eV) from distorted starts and from the neighbouring charges' structures, and then in HSE06 (450 eV) from the best of those, at the k-point (¼, ¼, ¼), with Γ too for the band edges. Spin–orbit coupling and zero-point motion are left out. Charged cells have Kumagai and Oba's correction, and vertical levels that of Gake et al., both in our own code, with the film's dielectric constants from perturbation theory in r²SCAN, at Γ in one to three of its cells.", "known_error": "In our tests, mostly on vacancies, H and main-group guests in oxides and nitrides, a site's thermodynamic level in HSE06 moved by 0.05 eV in VASP at the same structures (root mean square), by 0.2 in a cell four times as large, and by 0.2 with 60% more starts, which moved a mean of six sites by 0.1. Most hardly moved, and a few by 1 eV or more. Those starts moved HSE06's vertical levels by 0.4 eV, and formation energies in both HSE06 and r²SCAN by 0.2, apart from two sites in Si₃N₄. Where we compared them, HSE06's gaps of such cells lay from about 1.5 eV under measured ones (SiO₂ and AlN) to about 1 over (Nb₂O₅), so whether a level near an edge is in a real film's gap isn't settled.", "check_against_measurements": "In HSE06, eleven vertical levels in amorphous oxides were 0.9 eV from measured absorption, photoemission and detrapping energies (root mean square), which misses our bar of 0.6, though an absorption also has the attraction that these leave out. The error in a change was 1.2 eV, against 2.1 for predicting none. HSE06's thermodynamic levels in two silicate glasses failed against redox potentials in melts: under 80% of pairs were in order, and changes were worse than predicting none. A melt compensates each charge and these cells don't, and the errors follow the defect's charge, by about 1 eV for each unit.", "definitions": "A level is the Fermi level at which two relaxed charges are equal in energy, whatever barrier lies between them. A vertical level keeps the atoms of its first charge, and has no attraction between electron and hole. Each method's edges are its own highest filled and lowest empty levels of the same cell with nothing added. They can be tail states, and they and the film's own traps can lie on the miscoordinated atoms that a fast quench leaves. U is the level at which a charge gains an electron less that at which it loses one. It is given only at sites where every carrier is on or beside the defect, and the spin on the Ti changes in both steps with no bond between anions made or broken, so its mean needn't be the difference of the mean levels. A carrier counts as spread if under about half of it lies in a sphere of 15 atoms' volume. So small a cell can't hold a shallow, hydrogen-like state. A state with no unpaired electron is spin-restricted. Each method has its own state of each charge, which is the lowest that it found, except that one with a spread carrier has to be 0.7 eV lower to count, and one with a carrier trapped elsewhere 0.5 eV. Charges that weren't tried can be lower, as the film itself can trap further carriers. A bond is any contact within 0.45 Å of the covalent radii's sum that no third atom bridges at over 80°. Formation energies have the Fermi level at the method's own valence edge, and exchange atoms with ω-Ti and α-Ga. They leave out what the glass itself gained, where undoing the defect shows a gain. If the Ti held all the change, its formal valence would be the charge plus 3. An atom's spin or share is that in its Voronoi cell.", "charges_tried": ["+1", "0", "−1"], "site": "1 of 6", "place_angstrom": [7.77, 4.08, 3.4], "bonds_of_the_Ga_that_was_there_in_r2scan": "O at 1.78, O at 1.85, O at 1.89, O at 1.91 Å", "the_host_cells_atoms_by_number_of_bonds_in_r2scan": {"Ga": {"4": 16, "5": 20, "6": 6}, "O": {"2": 1, "3": 50, "4": 12}}, "structure_before_relaxing_made_from_the_r2scan_host": {"lattice_angstrom": [[11.111, 0.098, 0.059], [0.102, 10.433, 0.263], [0.052, 0.265, 10.515]], "positions_angstrom": {"Ga1": [1.2, 8.9, 10.68], "Ga2": [6.72, 6.31, 1.29], "Ga3": [4.69, 10.46, 4.02], "Ga4": [2.4, 1.36, 5.32], "Ga5": [0.75, 6.71, 3.29], "Ga6": [3.93, 7.1, 3.35], "Ga7": [7.64, 6.76, 4.57], "Ga8": [7.87, 10.58, 6.47], "Ga9": [4.87, 10.24, 7.3], "Ga10": [8.64, 5.41, 9.49], "Ga11": [9.61, 8.95, 4.11], "Ga12": [8.02, 1.93, 9.23], "Ga13": [0.39, 2.63, 6.72], "Ga14": [0.97, 6.97, 7.98], "Ga15": [3.79, 9.96, 0.9], "Ga16": [10.51, 0.43, 1.22], "Ga17": [8.23, 3.24, 6.55], "Ga18": [3.12, 8.26, 6.11], "Ga19": [4.16, 3.68, 3.56], "Ga20": [2.59, 4.76, 1.36], "Ga21": [6.22, 7.37, 7.66], "Ga22": [4.3, 7.14, -0.04], "Ga23": [2.93, 4.66, 9.01], "Ga24": [0.08, 9.61, 6.34], "Ga25": [8.02, 1.29, 3.11], "Ga26": [6.53, 9.09, 2.54], "Ga27": [5.93, 2.19, 5.08], "Ga28": [11.17, 5.56, 0.23], "Ga29": [2.01, 1.66, 2.13], "Ga30": [10.14, 5.52, 5.84], "Ga31": [9.03, 7.78, 7.33], "Ga32": [10.0, 10.26, 9.36], "Ga33": [2.04, 0.91, 8.44], "Ga34": [4.84, 1.81, 9.4], "Ga35": [6.63, 9.51, 9.96], "Ga36": [2.34, 5.07, 5.67], "Ga37": [6.11, 4.3, 9.17], "Ga38": [0.19, 2.93, 9.98], "Ga39": [1.76, 9.59, 3.54], "Ga40": [5.45, 4.99, 6.27], "Ga41": [9.3, 7.79, 1.32], "O42": [0.67, 5.65, 4.84], "O43": [8.42, 4.74, 5.06], "O44": [9.87, 1.63, 9.94], "O45": [1.35, 1.06, 3.73], "O46": [4.57, 8.45, 7.22], "O47": [9.44, 6.3, 0.33], "O48": [6.98, 5.29, 10.53], "O49": [6.32, 3.35, 6.48], "O50": [10.19, 9.11, 7.94], "O51": [9.38, 10.47, 2.79], "O52": [3.31, 0.21, 2.27], "O53": [7.96, 6.62, 8.27], "O54": [5.05, 6.97, 1.65], "O55": [0.92, 10.22, 9.39], "O56": [5.86, 0.36, 5.68], "O57": [6.41, 2.52, 10.02], "O58": [6.35, 0.44, 2.95], "O59": [6.27, 6.57, 5.77], "O60": [1.62, 4.32, 10.32], "O61": [8.36, 1.51, 7.41], "O62": [7.78, 8.47, 3.81], "O63": [10.22, 7.58, 2.89], "O64": [8.16, 10.44, 9.82], "O65": [10.25, 4.5, 9.85], "O66": [0.38, 8.89, 4.62], "O67": [3.64, 5.74, 10.38], "O68": [8.52, 2.85, 2.34], "O69": [0.92, 5.52, 1.83], "O70": [4.03, 4.3, 5.38], "O71": [4.33, 3.49, 8.84], "O72": [3.28, 6.74, 5.17], "O73": [3.1, 8.75, 10.64], "O74": [2.18, 5.53, 7.55], "O75": [7.44, 8.9, 7.27], "O76": [5.54, 0.32, 8.58], "O77": [3.28, 0.93, 7.07], "O78": [2.23, 7.81, 2.95], "O79": [1.09, 9.78, 1.73], "O80": [7.93, 3.86, 8.5], "O81": [5.6, 9.77, 0.94], "O82": [10.49, 6.39, 7.51], "O83": [9.42, 10.05, 5.62], "O84": [0.97, 7.19, 9.83], "O85": [3.13, 3.08, 2.04], "O86": [3.21, 1.14, 9.99], "O87": [0.48, 1.89, 1.13], "O88": [9.24, 7.21, 5.5], "O89": [3.11, 9.82, 5.07], "O90": [5.81, 7.92, 9.49], "O91": [5.99, 3.47, 3.66], "O92": [4.11, 1.82, 4.41], "O93": [7.49, 8.07, 1.14], "O94": [7.46, 5.83, 2.9], "O95": [3.5, 5.32, 2.93], "O96": [1.15, 2.55, 8.43], "O97": [0.75, 0.82, 6.42], "O98": [10.28, 9.09, 0.47], "O99": [5.37, 5.64, 8.01], "O100": [1.76, 3.19, 5.65], "O101": [7.83, 1.84, 4.92], "O102": [1.56, 8.43, 7.06], "O103": [5.03, 8.63, 3.61], "O104": [10.06, 3.75, 6.6], "Ti105": [7.77, 4.08, 3.4]}}, "gap_in_hse06_ev": 3.86, "gap_in_r2scan_ev": 2.68, "levels": [{"charges": "+1/0", "above_valence_edge_in_hse06_ev": 3.86, "below_conduction_edge_in_hse06_ev": 0.01, "above_valence_edge_in_r2scan_ev": 3.31}, {"charges": "0/−1", "above_valence_edge_in_hse06_ev": 4.94, "below_conduction_edge_in_hse06_ev": -1.08, "above_valence_edge_in_r2scan_ev": 3.66, "notes_on_hse06": ["Here it lies above the conduction edge, so charge −1 is at best metastable."]}], "vertical_levels": [{"from_charge": "0", "to_charge": "+1", "above_valence_edge_in_hse06_ev": 2.33, "below_conduction_edge_in_hse06_ev": 1.54}, {"from_charge": "−1", "to_charge": "0", "above_valence_edge_in_hse06_ev": 1.9, "below_conduction_edge_in_hse06_ev": 1.96}], "u_by_charge_in_hse06_ev": {"0": 1.09}, "states_in_hse06": [{"charge": "+1", "unpaired_electrons": 0, "lowest_of_the_charges_tried_at_fermi_levels": "below 3.86 eV", "formation_energy_in_r2scan_ev": -5.67, "correction_included_in_hse06_ev": 0.2, "bonds_of_the_added_Ti": "O at 1.75, O at 1.86, O at 1.89, O at 1.93, O at 2.13 Å", "other_minima": [{"uncorrected_energy_over_this_in_hse06_ev": 0.16, "unpaired_electrons": 0}], "unpaired_electrons_tried_in_either_method": [0], "starts": {"HSE06": 2, "r²SCAN": 8}, "largest_force_ev_per_angstrom": 0.024, "relaxed_positions_of_atoms_that_moved_over_0.15_angstrom": {"Ga8": [7.89, 10.47, 6.65], "O43": [8.56, 4.89, 4.94], "O56": [6.03, 0.48, 5.8], "O83": [9.32, 10.2, 5.54], "O101": [7.88, 2.26, 4.74]}}, {"charge": "0", "unpaired_electrons": 1, "carriers": "on or beside the defect", "lowest_of_the_charges_tried_at_fermi_levels": "above 3.86 eV", "formation_energy_in_r2scan_ev": -2.35, "bonds_of_the_added_Ti": "O at 1.90, O at 1.98, O at 2.00, O at 2.05, O at 2.09 Å", "atoms_with_most_spin": [{"atom": "Ti105", "spin": 0.91}], "other_minima": [{"uncorrected_energy_over_this_in_hse06_ev": 0.14, "unpaired_electrons": 1, "carriers": "some spread over the cell"}], "unpaired_electrons_tried_in_either_method": [1], "starts": {"HSE06": 2, "r²SCAN": 12}, "largest_force_ev_per_angstrom": 0.048, "relaxed_positions_of_atoms_that_moved_over_0.15_angstrom": {"Ga8": [7.83, 10.52, 6.71], "Ga11": [9.53, 8.84, 4.19], "Ga15": [3.66, 9.92, 1.0], "Ga16": [9.88, 1.31, 1.43], "Ga24": [0.3, 9.58, 6.49], "Ga25": [8.11, 0.91, 3.55], "Ga29": [1.98, 1.54, 2.02], "Ga34": [4.87, 1.79, 9.57], "Ga39": [1.6, 9.59, 3.57], "O43": [8.53, 4.9, 5.03], "O44": [9.78, 1.74, 10.0], "O50": [10.07, 9.36, 7.79], "O51": [9.38, 10.33, 2.68], "O52": [3.59, 0.52, 2.21], "O56": [5.97, 0.55, 5.85], "O58": [6.39, 0.34, 3.11], "O62": [7.75, 8.29, 3.69], "O66": [0.22, 9.03, 4.74], "O68": [8.7, 2.45, 2.33], "O78": [2.11, 7.79, 3.05], "O79": [1.56, 9.93, 1.66], "O83": [8.91, 10.3, 5.25], "O87": [0.4, 2.04, 1.14], "O94": [7.47, 5.68, 2.89], "O98": [10.4, 8.94, 0.43], "O101": [7.83, 2.32, 4.82], "Ti105": [7.87, 3.79, 3.39]}}, {"charge": "−1", "unpaired_electrons": 0, "carriers": "on or beside the defect", "formation_energy_in_r2scan_ev": 1.31, "correction_included_in_hse06_ev": 0.13, "bonds_of_the_added_Ti": "O at 1.63, O at 2.00, O at 2.01, O at 2.02, O at 2.24, Ga at 2.75 Å", "other_minima": [{"uncorrected_energy_over_this_in_hse06_ev": -0.3, "unpaired_electrons": 2, "carriers": "some away from the defect"}, {"uncorrected_energy_over_this_in_hse06_ev": -0.17, "unpaired_electrons": 0, "carriers": "some spread over the cell"}, {"uncorrected_energy_over_this_in_hse06_ev": 0.28, "unpaired_electrons": 0, "carriers": "some spread over the cell"}], "unpaired_electrons_tried_in_either_method": [0, 2], "starts": {"HSE06": 4, "r²SCAN": 17}, "largest_force_ev_per_angstrom": 0.047, "relaxed_positions_of_atoms_that_moved_over_0.15_angstrom": {"Ga2": [6.74, 6.22, 1.42], "Ga3": [4.61, 10.49, 3.89], "Ga9": [4.96, 10.33, 7.22], "Ga25": [7.81, 1.44, 2.41], "Ga27": [6.12, 2.25, 4.94], "O43": [8.48, 4.94, 5.22], "O51": [9.29, 10.4, 2.68], "O56": [6.08, 0.53, 5.73], "O68": [9.62, 3.98, 2.74], "O91": [5.99, 3.44, 3.5], "O94": [7.43, 5.73, 3.02], "O101": [8.04, 2.37, 4.77], "Ti105": [8.17, 3.94, 3.5]}}]}